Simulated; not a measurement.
{"formula": "TmMn2", "space_group": "P6_3/mmc", "property": "surface energy and work function", "of": {"face": "(0 0 0 1)", "termination": "half a plane of Mn, with Tm at 0.56 Å beneath it as cut"}, "method": {"name": "r²SCAN on a slab", "program": "our DFT code", "known_error": "In our r²SCAN tests on four faces of Fe and Ni, work functions were 0.25 to 1.0 eV too low, and Fe's mean surface energy matched measurement; other magnets' are untested."}, "notes": ["The slab was started in the crystal's magnetic order, and no other was tried at the face.", "The surface stress is rough: in our test on one face of a metal, it went from 0.8 to 1.9 N/m with the mesh and the thickness.", "The moments are sizes, for each element's outermost atoms, however deep those lie. Each is within a sphere whose radius is about 0.4 of its atom's shortest bond, so a change in that bond at the face changes the value by that alone.", "The cut leaves half of one plane on each side, and a face that ends in a whole plane can have very different values.", "The slab is bare and stoichiometric. A learned potential (PET-OMat) chose its cut and starting positions, from which r²SCAN relaxed it. A reconstruction may have been missed, and no other thickness was tried.", "The remaining notes are on the crystal's structure and ground state.", "A real form can lie above another if it is made at high pressure or temperature. DFT can also misrank two forms, as r²SCAN puts rutile above anatase, and hcp Co above bcc.", "Tm is calculated as trivalent, with its 4f electrons held in the core, so their moment and levels are left out. Its PAW file is pslibrary's, regenerated with an added f projector that was set by agreement with VASP.", "r²SCAN can give a metal moments that are too large, or that the real one lacks, and can choose the wrong order.", "r²SCAN's large moments on Mn made several metals' volumes over 5% too large in our tests."], "caution": "The crystal's structure or ground state is in some doubt; see the notes after the results.", "structure": {"cell": {"a": 5.459, "c": 8.935}, "sites": [["Tm", "4f", "1/3", "2/3", 0.0622], ["Mn", "2a", 0, 0, 0], ["Mn", "6h", 0.832, 0.664, 0.25]], "relaxed_in": "r²SCAN", "starting_structure": "a calculated one from the Materials Project", "slab": {"atoms": 48, "thickness_A": 17.9, "surface_cell": {"a": 5.48, "b": 9.41, "gamma": 90.0}}}, "values": {"surface_energy_J_per_m2": 1.62, "work_function_eV": 2.97, "tensile_surface_stress_averaged_over_directions_N_per_m": 1.2, "outer_atoms_move_out_from_slab_middle_A": {"Mn": -0.19}, "moment_within_spheres_of_topmost_atoms_μB": {"Mn": 4.02}, "their_moment_within_spheres_in_the_crystal_μB": {"Mn": 3.77}}, "ground_state": {"method": "r²SCAN", "program": "our DFT code", "energy_above_hull_meV_per_atom": 10, "magnetic_order_without_4f_moments": "antiferromagnetic"}, "notes_on_the_results": {"notes": ["The cut breaks 34.9 Tm–Mn (3.13 to 3.30 Å), 11.6 Mn–Mn (2.71 to 2.79 Å) and 11.6 Tm–Tm (3.33 to 3.36 Å) bonds per nm², for the two new faces together.", "The remaining notes are on the crystal's structure and ground state.", "The crystal lies 10 meV per atom above another structure of this formula, one built by analogy with a form of TmFe₂, in space group Fd-3m.", "A non-collinear magnetic order, of which none was calculated, is likely to be lower.", "In its magnetic order, a distortion strains the crystal by up to 0.5% and shifts atoms by up to 0.10 Å, which is averaged out in the structure that is given."]}, "run_times": {"this_property": ["The learned potential PET-OMat, first guess at the structure, which DFT may not use (24 atoms): 9 s on 4 vCPUs (Intel Xeon).", "The learned potential PET-OMat, screening and relaxations of candidate slabs, 3 runs (at most 96 atoms): from 73 s (1 face) to 4.1 min (8 faces) on 16 vCPUs, summing to 6.5 min.", "Our DFT code, r²SCAN relaxation in a fixed cell, 3 runs (spin-polarised, cell with vacuum): from 6.7 min (48 atoms, 35 k-points, 7 steps) to 13 min (48 atoms, 28 k-points, 7 steps) on 16 vCPUs, summing to 29 min.", "Our DFT code, r²SCAN relaxation in a fixed cell (72 atoms, 16 k-points, spin-polarised, cell with vacuum, 8 steps): 32 min on 32 vCPUs (Intel Xeon).", "Our DFT code, r²SCAN single point, 7 runs (spin-polarised): from 1.8 min (24 atoms, 490 k-points) to 28 min (72 atoms, 30 k-points, cell with vacuum) on 16 vCPUs, summing to 61 min.", "Together these used 43 vCPU-hours.", "These runs were for 4 cuts of its faces together."]}}